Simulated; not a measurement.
{"formula": "Y2CoS", "space_group": "Cmcm", "property": "magnetocrystalline anisotropy and orbital moments", "method": {"name": "r²SCAN with spin–orbit coupling, in the projected form, by second variation, summed by tetrahedra", "program": "dft", "known_error": "On 20 ferromagnetic metals in our tests, given their measured structures and orders, it had the measured easy direction for 16 and the anisotropy constant within a factor of two for 10, but another order can reverse its sign. r²SCAN has no unique form for spins that can tilt. On 60 random magnets with small cells, in the DFT code but with smearing, older PAW data and coarser k-meshes, the spin–orbit part in its multicollinear form, which we trust less, differed from the projected form's by a median of 21%, and had the other sign for 6. In the projected form, second variation came within 10% of self-consistent runs for 56 of the 58 of those that had both."}, "notes": ["The anisotropy is for 0 K, and includes the dipolar energy. We haven't tested the orbital moments against measurements.", "An element's sites are numbered as they come in the structure.", "The remaining notes are on the crystal's structure and ground state.", "r²SCAN can give a metal moments that are too large, or that the real one lacks, and can choose the wrong order."], "values": {"anisotropy_constant_MJ_per_m3": 0.065, "anisotropy_energy_meV_per_magnetic_atom": 0.035, "easy_axis": "a", "hard_axis": "b", "direction_is_clear_of_the_k_point_error": true, "orbital_moments_μB": {"spins along a": {"Y2": -0.004, "Co": 0.061}, "spins along c": {"Y2": -0.005, "Co": 0.057}}}, "structure": {"cell": {"a": 3.949, "b": 22.398, "c": 3.87}, "sites": [["Y", "4c", 0, 0.0679, 0.25], ["Y", "4c", 0, 0.3139, 0.25], ["Co", "4c", 0, 0.4747, 0.25], ["S", "4c", 0, 0.1921, 0.25]], "relaxed_in": "r²SCAN", "starting_structure": "a calculated one from the Alexandria database"}, "ground_state": {"method": "r²SCAN", "program": "dft", "energy_above_hull_meV_per_atom": 0, "magnetic_order": "antiferromagnetic"}, "notes_on_the_results": {"notes": ["In the calculated order, spins are parallel out to 3.87 Å, and opposed in all of the Co–Co pairs at 3.95 Å and in all at 4.54 Å. The real crystal's pattern can be another.", "Spin–orbit coupling is added to the collinear state by second variation. In r²SCAN the spin moments within atomic spheres are Y2 ±0.05, Co ±1.52 μB.", "The easiest direction is a. Spins along c cost 0.0347 meV per magnetic atom more, and along b, the hardest, 0.1643. The barrier between the first two is K = 0.065 MJ/m³, to within about 0.003 from the k-points and how they are summed. The order has less symmetry than the crystal, and this is for the domain whose spins are reversed by the shortest step along [1 −1 0] and kept by that along [110].", "In meV per magnetic atom, the energy along c less that along a is made of +0.061 from spin–orbit coupling in second variation with smearing, +0.002 from removing the smearing and −0.028 from the dipolar fields between the atoms (without a sample's shape). Half the change in each element's spin–orbit energy is Y +0.018, Co +0.042, S +0.000. That splits what two elements cause together equally between them, and would add up to the first part if second order were exact.", "Orbital moments are means over a site's atoms, projected on orthogonalised (Löwdin) atomic orbitals, in second variation, and positive where parallel to the atom's spin.", "The dipolar part is summed over the spin density of the run without spin–orbit coupling. It leaves out each atom's field on itself, taking an atom to be all the points that lie nearest to it. With touching spheres as the atoms, it would be −0.033 meV per magnetic atom, in place of −0.028.", "In its projected form, r²SCAN sees the spin density only along the direction that is being tested, so a tilt of the spins away from that direction has no exchange field.", "The finest k-mesh has 960 points. The directions' energies are summed on it by tetrahedra, which have no smearing but converge more slowly with the k-mesh. The density, the spin and orbital moments and the elements' shares have a Gaussian smearing of 0.1 eV. The PAW data and the cutoff, of 561 eV, are the defaults of the DFT code."]}, "run_times": {"this_property": ["r²SCAN single point (16 atoms, 120 k-points, spin-polarised): 59 s on 8 vCPUs (Intel Xeon).", "NumPy and SciPy, dipolar sum over the spin density: 9 s on 8 vCPUs (Intel Xeon).", "r²SCAN single point with force-theorem magnetic anisotropy, continued from the converged state (16 atoms, 120 k-points, 960-point k-mesh for the non-self-consistent bands, spin-polarised): 14 min on 8 vCPUs (Intel Xeon).", "Together these used 2.0 vCPU-hours."]}}